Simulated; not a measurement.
{"property": "core-level binding energies and their shifts (XPS)", "surface": "fluorinated monoclinic HfO₂(-111), with 18.3 F per nm²", "species": "O (oxygen atom), adsorbed whole. It is bonded to 3 Hf and 1 O of the surface. Within the slab 2 Hf–O and 2 Hf–F bonds opened and 2 Hf–F bonds formed.", "structure_from": "r²SCAN+rVV10 in our DFT code relaxed it, after a search with a learned potential. It's the lowest structure found in which the adsorbate stays whole, and its reactions, which may lead lower, weren't searched for. In that functional it lies at -1.65 eV from the clean slab and the free adsorbate.", "series": ["Core levels after adsorption of single atoms on fluorinated monoclinic HfO₂(-111), with 18.3 F per nm², changing the element", "Core levels after adsorption of OHx on fluorinated monoclinic HfO₂(-111), with 18.3 F per nm², changing the number of H", "Core levels after adsorption of O on fluorinated crystalline oxides, changing the oxide", "Core levels after adsorption of O on monoclinic HfO₂(-111), changing how the surface is ended"], "slab": "The slab was cut from the bulk crystal, with 3 trilayers, of which the lowest is held. Some of the top layer's O were each exchanged for two F, at places that were sought with the learned potential PET-MAD and ranked in r²SCAN+rVV10. That layer is an oxyfluoride, with about a quarter of the F below the surface. Its back has the same ending, which is held too. Here its cell has 48 F, 36 Hf and 49 O in all, on 1.31 nm², which makes 0.76 of the added species per nm². The clean face is metastable, as a rearranged form of a slab of 132 atoms lies about 2.0 eV lower in r²SCAN+rVV10.", "definition": "A binding energy is the energy that takes one electron out of that atom's core shell, with the other electrons relaxed and the nuclei held, as in the main line of an X-ray photoelectron spectrum (XPS). It counts from the clean face's vacuum level, with the substrate's own lines held where they are on the clean face, as spectra are aligned in practice. A measured spectrum counts from the sample's Fermi level, and so lies several eV lower, so it's the distances between the lines here, the substrate's included, that compare with one. A shift is this line less the other, so that a positive one is a higher binding energy. Its initial-state part is the change in the depth of the shell's Kohn–Sham level without a hole, and its final-state part is the rest, which is negative where the hole is better screened. Satellites, multiplets and vibrations are left out.", "method": "Plane-wave PAW DFT in VASP 6.6.1, in r²SCAN, HSE06 and PBEsol, all on that one structure, with a cutoff of 450 eV, real-space projectors, Gaussian smearing of 0.05 eV, the Γ point, and the Coulomb kernel cut off across the vacuum. The PAW files are F, Hf_sv_GW and O. Each energy is the difference of two self-consistent total energies, with and without the hole (ΔSCF). The hole is spherical and has no spin, and the rest of the core is frozen. The runs have no spin. The electron leaves the slab. Our own classical correction turns the thin slab, with a hole in every cell, into a thick solid with one hole. It treats the hole as a charge in a layered dielectric (after Komsa and Pasquarello, Phys. Rev. Lett. 110, 095505, 2013), whose permittivity is the slab's own answer to a field in r²SCAN. With a hole the bands' fillings are held, with few or no empty bands, so VASP's warnings of too few bands and of their order are expected. The energy is minimised until a step gains under 3 meV, or for at most 16 steps (twice, if those still gain over 30), in PBEsol from the ground state's orbitals, and then in each other functional from the last one's. That aims at the state which grows out of the ground state, though where the hole pulls an empty level down, electrons can drift into it. Charges are Bader's, from critic2, and count the hole's own. They're only a rough guide to a shift, since a hole makes its atom's basin swell, and the border between two atoms of one element moves easily. So a species' gain of Bader electrons overstates what the hole draws from the slab, most of all where its atom is bonded to the surface. A bond here is a distance within about 0.4 Å of the sum of two covalent radii.", "scale": "The calculation gives only differences, so each functional is made to match one measured line of each element, which no shift depends on: O 1s at 539.9 eV in H2O gas (as given by Ozaki et al., 2016); Hf 4f7/2 at 14.2 eV from the Fermi level in hafnium (as given by the X-Ray Data Booklet), with HSE06 made to match r²SCAN on HfCl4 gas instead; F 1s at 694.31 eV in HF gas (as given by Beach, 1985). ", "known_errors": "Our lab check was on OH, water and small molecules on oxides, half of them on TiO₂. r²SCAN missed 14 measured shifts between two lines of one element in one sample by 0.30 eV on average, or 11% of their mean size (HSE06 by 0.31 eV and PBEsol by 0.29 eV), and by 1.1 at most, and had the right sign in 14 of the 14 of 0.2 eV or more. It missed 4 distances between lines of unlike elements by 0.34 eV on average, or 0.16% (HSE06 by 0.26 eV and PBEsol by 0.53 eV), and by 0.5 at most. That met our own marks. It had no case like this one, with such a species on this sort of substrate, so these values' errors may be larger. A transition metal's own line in a compound is less sure: r²SCAN missed 6 measured shifts of Ti, Cr, Fe and Co between gases by 0.45 eV on average, or 18% (HSE06 by 0.30 eV). The scale of Hf is set in a metallic crystal, and carries over to other materials less well. On such scales r²SCAN's binding energies of gases were off from measurements by -0.1 to +0.1 eV for Sn, -1.2 to -0.3 eV for Ti, -1.1 to -0.3 eV for Cr, +0.3 to +0.4 eV for Fe and +0.2 to +0.9 eV for Co (at most 0.3%), and no other element was tested. A distance between such a line and another element's has that error too, and shifts between like compounds should be surer. On the molecules by which we chose the PAW files, r²SCAN's shifts differed on average from those of all-electron PySCF, whose whole core relaxes, by 0.03 eV for O (2%; 8 molecules; 0.05 eV in the final-state part alone), 0.04 eV for Hf (2%; 3 molecules; 0.25 eV in the final-state part alone) and 0.03 eV for F (3%; 8 molecules; 0.01 eV in the final-state part alone). In tests on a few insulators and semiconductors, a line moved by 0.03 eV on average and 0.16 at most with the holes twice as far apart, at the same coverage (21 holes, in PBEsol); by 0.03 eV on average and 0.10 at most with a thicker slab (9 holes, in PBEsol); by 0.01 eV on average and 0.08 at most with a finer k-mesh (15 holes, in PBEsol); by 0.03 eV on average and 0.13 at most with a cutoff of 600 eV and exact projectors (9 holes, in r²SCAN). Between our thin slabs of one compound, the distance of the substrate's own lines from each other varies by up to about 0.4 eV (0.7 in SrTiO₃). No shift of a surface species from a free molecule was checked against measurements, and such a one also has the error of the face's vacuum level. The lines are for this coverage, and include the field of the species in the other cells. In three PBEsol tests outside metals, a quarter of the coverage moved a line by 0.14 to 0.37 eV, or 14 to 27% of the species' change to the vacuum level. A line also depends on its structure: bonds 0.02 Å shorter moved one molecule's Hf 4f by 0.22 eV.", "not_calculated": "The lines of 4 further sorts of atom in or beside the species.", "substrate": {"about": "Its own lines are of a hole on one atom near the clean slab's middle, which is only 5 Å under its outermost atoms, moved by their initial-state shifts to the mean of that element's atoms there.", "binding_energy_eV": {"Hf 4f7/2": {"r²SCAN": 23.8, "HSE06": 23.9, "PBEsol": 23.3}, "O 1s": {"r²SCAN": 537.84, "HSE06": 537.95, "PBEsol": 537.83}}, "standard_deviation_of_those_atoms'_levels_in_r²SCAN_eV": {"Hf": 0.08, "O": 0.21}, "electronic_permittivity_in_the_slab's_middle_in_r²SCAN": 4.3, "change_of_the_vacuum_level_from_the_clean_face's_in_r²SCAN_eV": -0.23}, "lines": [{"line": "O 1s", "atom": "O1", "which_is": "O, bonded to O and 3 Hf of the surface", "atoms_like_it_with_itself": 1, "bond_lengths_ang": {"surface O": [1.49], "surface Hf": [2.23, 2.29, 2.32]}, "height_over_the_clean_face's_outermost_heavy_atom_ang": -1.9, "doubt": "Its energy was slow to settle, probably as electrons drifted into a level that the hole pulls down. So every functional's value may include some or all of that transfer, and a measured line may be split, or lie higher. ", "binding_energy_eV": {"r²SCAN": 540.37, "HSE06": 540.68, "PBEsol": 540.26}, "shifts": [{"from": "the substrate's own line", "eV": {"r²SCAN": 2.53, "HSE06": 2.73, "PBEsol": 2.43}, "initial-state_part_in_r²SCAN_eV": 2.58, "final-state_part_in_r²SCAN_eV": -0.05}, {"from": "free H2O's O bonded to 2 H", "eV": {"r²SCAN": 0.47, "HSE06": 0.78, "PBEsol": 0.36}, "initial-state_part_in_r²SCAN_eV": 4.7, "final-state_part_in_r²SCAN_eV": -4.23}], "in_r²SCAN": {"bader_charge_without_and_with_the_hole_e": [-0.66, -0.41], "species'_gain_of_bader_electrons_with_the_hole": 0.75, "correction_for_the_hole's_images_already_included_eV": 2.2}}, {"line": "O 1s", "atom": "O2", "which_is": "surface O bonded to 3 Hf, and to O of the species", "atoms_like_it_with_itself": 1, "bond_lengths_ang": {"Hf": [2.18, 2.21, 2.31], "species O": [1.49]}, "height_over_the_clean_face's_outermost_heavy_atom_ang": -3.1, "doubt": "Its energy was slow to settle, probably as electrons drifted into a level that the hole pulls down. So every functional's value may include some or all of that transfer, and a measured line may be split, or lie higher. ", "binding_energy_eV": {"r²SCAN": 540.72, "HSE06": 540.97, "PBEsol": 540.6}, "shifts": [{"from": "the substrate's own line", "eV": {"r²SCAN": 2.88, "HSE06": 3.03, "PBEsol": 2.77}, "initial-state_part_in_r²SCAN_eV": 2.79, "final-state_part_in_r²SCAN_eV": 0.09}], "in_r²SCAN": {"bader_charge_without_and_with_the_hole_e": [-0.74, -0.45], "correction_for_the_hole's_images_already_included_eV": 2.21}}, {"line": "Hf 4f7/2", "atom": "Hf3", "which_is": "surface Hf bonded to 3 F and 4 O, and to O of the species", "atoms_like_it_with_itself": 1, "bond_lengths_ang": {"F": [1.99, 2.12, 2.23], "O": [2.07, 2.08, 2.11, 2.21], "species O": [2.23]}, "height_over_the_clean_face's_outermost_heavy_atom_ang": -2.7, "binding_energy_eV": {"r²SCAN": 24.62, "HSE06": 24.76, "PBEsol": 24.06}, "shifts": [{"from": "the substrate's own line", "eV": {"r²SCAN": 0.82, "HSE06": 0.86, "PBEsol": 0.76}, "initial-state_part_in_r²SCAN_eV": 0.61, "final-state_part_in_r²SCAN_eV": 0.21}], "in_r²SCAN": {"bader_charge_without_and_with_the_hole_e": [2.69, 2.86], "correction_for_the_hole's_images_already_included_eV": 2.19}}, {"line": "F 1s", "atom": "F4", "which_is": "surface F bonded to 2 Hf", "atoms_like_it_with_itself": 2, "bond_lengths_ang": {"Hf": [2.02, 2.31]}, "height_over_the_clean_face's_outermost_heavy_atom_ang": -0.4, "binding_energy_eV": {"r²SCAN": 692.1, "HSE06": 692.13, "PBEsol": 691.98}, "in_r²SCAN": {"bader_charge_without_and_with_the_hole_e": [-0.71, 0.01], "range_of_the_like_atoms'_initial-state_shifts_from_this_one_eV": [0.0, 0.48], "correction_for_the_hole's_images_already_included_eV": 2.42}}, {"line": "F 1s", "atom": "F5", "which_is": "surface F bonded to 2 Hf", "atoms_like_it_with_itself": 1, "bond_lengths_ang": {"Hf": [2.06, 2.12]}, "height_over_the_clean_face's_outermost_heavy_atom_ang": -3.3, "binding_energy_eV": {"r²SCAN": 693.13, "HSE06": 693.18, "PBEsol": 692.91}, "in_r²SCAN": {"bader_charge_without_and_with_the_hole_e": [-0.76, -0.03], "correction_for_the_hole's_images_already_included_eV": 2.18}}, {"line": "Hf 4f7/2", "atom": "Hf6", "which_is": "surface Hf bonded to 5 F and 2 O, and to O of the species", "atoms_like_it_with_itself": 1, "bond_lengths_ang": {"F": [1.87, 2.02, 2.15, 2.21, 2.33], "O": [2.25, 2.33], "species O": [2.29]}, "height_over_the_clean_face's_outermost_heavy_atom_ang": -1.2, "binding_energy_eV": {"r²SCAN": 25.34, "HSE06": 25.5, "PBEsol": 24.76}, "shifts": [{"from": "the substrate's own line", "eV": {"r²SCAN": 1.54, "HSE06": 1.6, "PBEsol": 1.46}, "initial-state_part_in_r²SCAN_eV": 1.0, "final-state_part_in_r²SCAN_eV": 0.54}], "in_r²SCAN": {"bader_charge_without_and_with_the_hole_e": [2.77, 2.98], "correction_for_the_hole's_images_already_included_eV": 2.35}}], "agreement_of_the_functionals": {"shifts_whose_sign_they_agree_on": 5, "shifts_whose_sign_they_disagree_on": 0, "their_mean_span": "0.25 eV, or 15% of the shifts' mean size"}, "clean_face's_top_atoms'_binding_energies_in_r²SCAN_eV": ["F bonded to Hf, 0.0 Å deep: 690.96", "Hf bonded to 5 F and 3 O, 1.8 Å deep: 24.59", "O bonded to 3 Hf, 1.9 Å deep: 538.40", "F bonded to 2 Hf, 0.9 Å deep: 692.22", "F bonded to 3 Hf, 1.4 Å deep: 693.89", "Hf bonded to 5 F and 4 O, 2.1 Å deep: 25.17", "Hf bonded to 3 O and 4 F, 2.2 Å deep: 24.73", "Hf bonded to 3 F and 4 O, 2.7 Å deep: 24.60"], "structure": {"about": "In Å, with z along the outward normal. The atoms with lines are numbered, and the rest of the species and the slab's nearest atoms follow.", "cell_ang": [[11.87, 0.0, 0.0], [-4.945, 11.033, 0.0], [0.0, 0.0, 22.0]], "atoms": ["O1 0.00 0.00 0.00", "O2 0.74 0.24 -1.27", "Hf3 -0.55 1.98 -0.84", "F4 0.17 -3.64 1.47", "F5 -1.96 0.49 -1.38", "Hf6 -0.79 -2.03 0.70", "F -0.29 -1.24 2.32", "F -1.68 2.30 0.77", "Hf -3.69 -0.21 -0.51", "O -2.23 2.94 -1.59", "O 0.37 3.84 -1.05", "O -0.26 1.99 -2.93", "F -2.58 -2.99 1.42", "Hf 2.30 -0.25 0.16", "F -2.33 -0.48 0.98", "F 1.26 2.03 0.46", "O 1.39 -2.01 0.11", "Hf 0.18 -0.08 -3.49", "Hf 1.76 -3.91 -0.18", "O -0.36 -3.60 -0.97", "F -2.60 -2.14 -0.76", "F 0.65 -5.59 0.27", "O -3.92 -0.74 -2.39", "O -1.03 -1.61 -2.82", "O 2.16 0.56 -3.58", "O -1.84 0.43 -4.17", "O -4.22 1.63 0.00", "O 3.39 -0.99 -1.56", "Hf -2.32 2.48 -3.63", "O 1.35 -1.84 -3.38"]}, "run_times": ["the ground state of a slab in VASP, in PBEsol and then r²SCAN and then HSE06, with its answer to a field (133 atoms): 3,495 s on 16 vCPUs (AMD EPYC).", "a core hole of a slab in VASP, in PBEsol and then r²SCAN and then HSE06, 6 runs (133 atoms): 2,251 to 3,321 s each on 16 vCPUs (AMD EPYC, Intel Xeon)."]}